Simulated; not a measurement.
{"formula": "MgBeTe2", "space_group": "I-42d", "property": "large polarons", "method": {"name": "r²SCAN+rVV10, by Fröhlich's model and Feynman's solution of it, from the band masses, the Born charges and the vibrations at Γ, with the response to a field in r²SCAN", "program": "dft", "known_error": "In our tests on six simple semiconductors and halides, the electrons' coupling lay within 20% of the value that follows from measurements in five (listed by Devreese, arXiv:cond-mat/0004497) and was half of it in CuCl (whose measured phonon we took from memory), and holes, edges of d or f bands and compounds of Pb, Bi or Po weren't tested."}, "notes": ["Spin–orbit coupling is left out. Where an edge is made of the levels of Te, other than s levels, it can change that carrier's mass severalfold, and the other values change with the mass.", "Masses are in electron masses, at the polar phonons' energy from each band edge, and α is the Fröhlich coupling. The model leaves out short-range forces, which can trap a carrier whatever its α.", "The remaining notes are on the crystal's structure and ground state.", "The gap in r²SCAN+rVV10 is typically 20 to 30% too narrow, by our tests.", "With spin–orbit coupling a gap in r²SCAN+rVV10 is usually too narrow, so it needn't be nearer the real one than the gap without."], "structure": {"cell": {"a": 6.129, "c": 11.684}, "sites": [["Mg", "4a", 0, 0, 0], ["Be", "4b", 0, 0, 0.5], ["Te", "8d", 0.294, 0.25, 0.125]], "relaxed_in": "r²SCAN+rVV10", "starting_structure": "a calculated one, made by putting other elements into a structure from the Materials Project or the Crystallography Open Database and relaxing it with the learned potential PET-OMat"}, "values": {"electron_frohlich_coupling": 0.485, "electron_polaron_binding_meV": 21, "electron_polaron_mass_m_e": 0.41, "hole_frohlich_coupling": 0.655, "hole_polaron_binding_meV": 29, "hole_polaron_mass_m_e": 0.71, "mean_longitudinal_polar_phonon_meV": 43}, "ground_state": {"method": "r²SCAN+rVV10", "program": "dft", "energy_above_hull_meV_per_atom": 38, "magnetic_order": "none"}, "notes_on_the_results": {"notes": ["ε∞ is 5.96 and ε₀ is 8.07, and 1/ε∞ − 1/ε₀, as a mean over directions, is 0.0440. The longitudinal polar modes that screen most lie between 33 and 56 meV.", "Electrons, at Γ: the conductivity mass is 0.37, and α uses ⟨√m⟩² = 0.37. Summed over the polar modes, α is 0.49, and with a mean phonon of 43 meV the length √(ħ/2mω) is 15.4 Å. The polaron is bound by 21.1 meV, and its mass is 0.41.", "Holes, at Γ: the conductivity mass is 0.63, and α uses ⟨√m⟩² = 0.68. Summed over the polar modes, α is 0.66, and with a mean phonon of 43 meV the length √(ħ/2mω) is 11.4 Å. The polaron is bound by 28.5 meV, and its mass is 0.71. By direction and band, the masses run from about 0.23 to 1.7 or more, so one mass stands for them only roughly.", "Each band within 0.12 eV of an edge is calculated out to 0.4 Å⁻¹ from it, and interpolated smoothly between the calculated directions. The conductivity mass is from the carriers' mean squared speed in those bands, by Boltzmann's weights. Their kT is set to two fifths of the phonons' energy, so that a parabolic band's current would be carried at that energy.", "For the coupling and the range of masses, a band is taken as a parabola in each direction, which understates α and the polaron's mass where it flattens further out. Where it doesn't reach the phonons' energy, the parabola is fitted where it comes nearest to that, and is rough. In the coupling, a split-off band counts by its Boltzmann factor at 300 K, or is left out if it's over 0.04 eV away and flat in some direction. A polaron's mass is the conductivity mass times the factor that Feynman's whole solution gives for the ellipsoid that best fits its band."]}, "run_times": {"this_property": ["r²SCAN+rVV10 finite-difference Γ-point phonons with their ground state (8 atoms, 75 k-points): 2.0 min on 4 vCPUs (Intel Xeon 6975P-C).", "r²SCAN DFPT permittivity and Born charges with their ground state (8 atoms, 75 k-points, further k-points of its own for the field's response): 8 s on 16 vCPUs (AMD EPYC).", "r²SCAN+rVV10 single point with band energies, 2 runs (8 atoms, 75 k-points): 15 s (bands at 49 k-points) and 42 s (bands at 169 k-points) on 4 vCPUs.", "Together these used 14 vCPU-minutes."]}}